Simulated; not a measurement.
{"formula": "Pt2ScO6", "space_group": "P-31m", "property": "orbital make-up of the electronic states", "method": {"name": "r²SCAN, with Löwdin's projections of the states", "program": "our DFT code", "known_error": "In our tests on 61 crystals, our DFT code and VASP agreed within 0.05 eV on a centre and 1 point on a share nine times in ten, but another choice of orbitals often changes a share by 10 to 60% of itself, and typically moves a centre by 0.1 eV, or by 0.3 for an early metal's d and 0.7 for a metal's p."}, "notes": ["Our DFT code projects the states on free atoms' orbitals, made orthogonal by Löwdin's method, and our own script averages over energy, so counts and shares are approximate.", "A shell's centre is the mean energy of the middle 80% of its filled states, over all its element's atoms, and its marks are the means around their 10% and 90% points. Its count includes its share of the bonds, so a formally empty shell has one too.", "What a shell has below the lowest energy that is counted, as in the 2s bands of N, O and F, is left out, so its count can be short.", "Energies are from the Fermi level, and states are counted down to −12 eV. A shell may have gaps between its marks, so its centre is a mean and needn't be a level. Weight in a distant band can pull a mark far out, and the centre too.", "Densities of states are of both spins, and are converged to about 5%, except beside narrow peaks and in dips. Those at the Fermi level are averaged over about 0.1 eV, so beside a steep edge they take in its tail.", "The rest of the states lies in shells that aren't named, such as most elements' outer s, or in no orbital, as between the atoms. Most metals' empty p shells aren't projected on, so their neighbours' counts and shares take in part of that weight.", "The d shell of Sc is wide enough to take in part of the neighbours' states, so its weight in the filled states and at the Fermi level can be too high.", "These states are calculated without spin–orbit coupling, which would split Pt 5d.", "The remaining notes are on the crystal's structure and ground state.", "Without a U, r²SCAN can turn an insulating oxide or halide with moments into a metal.", "r²SCAN can give a metal moments that are too large, or that the real one lacks, and can choose the wrong order."], "caution": "The crystal's structure or ground state is in some doubt; see the notes after the results.", "values": {"filled_shells": {"Pt 5d": {"electrons_per_atom": 7.5, "centre_eV": -4.2, "lower_mark_eV": -7.1, "upper_mark_eV": -0.6}, "Sc 3d": {"electrons_per_atom": 1.1, "centre_eV": -3.62, "lower_mark_eV": -6.8, "upper_mark_eV": -0.7}, "O 2p": {"electrons_per_atom": 4.9, "centre_eV": -3.71, "lower_mark_eV": -6.9, "upper_mark_eV": -0.7}}, "states_at_the_fermi_level_per_eV_per_atom": 0.48, "mean_states_per_eV_per_atom_in_ranges_from_the_fermi_level": {"−1.5 to 0 eV": 0.68, "−0.3 to 0 eV": 0.67, "0 to 0.3 eV": 0.37, "0 to 1.5 eV": 0.074}, "shares_at_the_fermi_level_percent": {"O 2p": 62, "Pt 5d": 35, "Sc 3d": 1, "the rest": 2}, "states_at_the_fermi_level_per_eV_per_atom_of_its_element": {"Pt 5d": 0.75, "Sc 3d": 0.063, "O 2p": 0.44}}, "structure": {"cell": {"a": 5.151, "c": 4.454}, "sites": [["Pt", "2c", "1/3", "2/3", 0], ["Sc", "1b", 0, 0, 0.5], ["O", "6k", 0.3456, 0, 0.2375]], "relaxed_in": "r²SCAN", "starting_structure": "a calculated one from the Alexandria database"}, "ground_state": {"method": "r²SCAN", "program": "our DFT code", "energy_above_hull_meV_per_atom": 93, "magnetic_order": "ferromagnetic"}, "notes_on_the_results": {"notes": ["Within 1.5 eV of the Fermi level the density of states, per eV and atom and averaged over about 0.1 eV, is highest (0.98) at −0.55 eV. It stays above half of that from −1.23 to −0.03 eV. Within 1.5 eV of the Fermi level it is lowest (0.000) at +1.20 eV.", "The remaining notes are on the crystal's structure and ground state.", "The Pt ions lie on a symmetry axis and, by a rough count from the net moment, may have their d level partly filled. Uniform strains that split it led to no clearly lower state, but no run started from a Jahn–Teller distortion that alternates from ion to ion. So r²SCAN could have missed a gap that needs such a distortion, or an order of the orbitals or charges.", "Spin–orbit coupling takes the ground state's density of states at the Fermi level from 0.48 to 0.63 per eV per atom. So large a change may come from a sharp peak, and is then unreliable."]}, "run_times": {"this_property": ["Our DFT code, r²SCAN single point with density of states (9 atoms, 8×8×8 k-mesh, 15×15×15 k-mesh for the density of states, spin-polarised): 25 s on 16 vCPUs (AMD EPYC)."]}}